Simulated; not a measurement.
{"series": "Br on Se in wurtzite CdSe", "what_changes": "the dopant's concentration, and with it the shape of its ordered array", "about": "These values are gathered from the members' own records, and the series may have further members that aren't given here. A pair of members is compared in the methods that have both. The methods disagree on it if two put it in opposite orders, each by more than any stated margin, and it's otherwise too close to tell if one is within that margin. Signs are counted likewise. A percentage is null where the mean size is within the margin. Agreement between methods doesn't show that they're right.", "quantities": [{"quantity": "free electrons for each dopant, with holes negative", "methods_and_checks": ["Plane-wave PAW calculations in VASP 6.6.1 (our patched build) of ordered supercells with the undoped lattice, on r²SCAN's structures (with rVV10 in a layered host), with no spin–orbit coupling. Our own script unfolds their bands onto the host's."], "members": [{"member": "1.39% of the Se sites (2.4×10²⁰ cm⁻³)", "r²SCAN": 1.0, "TASK": 1.0, "LAK": 1.0}, {"member": "2.78% of the Se sites (4.9×10²⁰ cm⁻³)", "HSE06": 1.0, "r²SCAN": 1.0, "TASK": 1.0, "LAK": 1.0}, {"member": "6.25% of the Se sites (1.1×10²¹ cm⁻³)", "HSE06": 1.0, "r²SCAN": 1.0, "TASK": 1.0, "LAK": 1.0}], "agreement": {"margin": 0.15, "all methods": {"on_each_member's_sign": {"agree": 3, "disagree": 0}, "on_each_pair's_order": {"agree": 0, "disagree": 0, "too_close_to_tell": 3}}, "TASK against r²SCAN": {"on_each_member's_sign": {"agree": 3, "disagree": 0}, "on_each_pair's_order": {"agree": 0, "disagree": 0, "too_close_to_tell": 3}, "mean_difference": 0.0, "mean_absolute_difference_as_percent_of_the_mean_size": 0.0, "mean_absolute_difference_in_changes_between_members_as_percent_of_their_mean_size": null}, "LAK against r²SCAN": {"on_each_member's_sign": {"agree": 3, "disagree": 0}, "on_each_pair's_order": {"agree": 0, "disagree": 0, "too_close_to_tell": 3}, "mean_difference": 0.0, "mean_absolute_difference_as_percent_of_the_mean_size": 0.0, "mean_absolute_difference_in_changes_between_members_as_percent_of_their_mean_size": null}, "HSE06 against r²SCAN": {"on_each_member's_sign": {"agree": 2, "disagree": 0}, "on_each_pair's_order": {"agree": 0, "disagree": 0, "too_close_to_tell": 1}, "mean_difference": 0.0, "mean_absolute_difference_as_percent_of_the_mean_size": 0.0, "mean_absolute_difference_in_changes_between_members_as_percent_of_their_mean_size": null}}}, {"quantity": "the change in the gap between the host's band edges, at the undoped lattice, in eV", "methods_and_checks": ["Plane-wave PAW calculations in VASP 6.6.1 (our patched build) of ordered supercells with the undoped lattice, on r²SCAN's structures (with rVV10 in a layered host), with no spin–orbit coupling. Our own script unfolds their bands onto the host's. None of these functionals has the carriers' dynamical screening, which narrows a real doped crystal's gap, and only the hybrid has part of their exchange. The gap's narrowing by carriers missed our check: for Si in β-Ga₂O₃ and Zn in GaAs, HSE06 gave only about 12% of that inferred from measurements, and the meta-GGAs about 5%. For 11 isovalent dopants in tetrahedral hosts and In₂O₃, HSE06's change of gap, with the lattice free, always had the measured sign, and a median error of 0.02 eV, or 18% (15 to 34% in the meta-GGAs). It missed our check on the differences between one host's dopants. The array's shape matters. For 147 dopants in two shapes of cell, scaled to one concentration, r²SCAN's change of gap differed by a median of 0.012 eV (28% of it), and for one in ten by over 0.04 eV, or more than its own size. The edges are the host's own, at Γ and at Γ, and each is the mean of any states that the dopant splits, at one k-point of the cell. Its own states, a split-off one or another valley may lie further into the gap."], "members": [{"member": "1.39% of the Se sites (2.4×10²⁰ cm⁻³)", "r²SCAN": -0.006, "TASK": -0.017, "LAK": -0.007}, {"member": "2.78% of the Se sites (4.9×10²⁰ cm⁻³)", "HSE06": -0.056, "r²SCAN": -0.018, "TASK": -0.038, "LAK": -0.018}, {"member": "6.25% of the Se sites (1.1×10²¹ cm⁻³)", "HSE06": -0.136, "r²SCAN": -0.064, "TASK": -0.106, "LAK": -0.065}], "agreement": {"margin": 0.01, "all methods": {"on_each_member's_sign": {"agree": 2, "disagree": 0, "too_close_to_tell": 1}, "on_each_pair's_order": {"agree": 3, "disagree": 0}}, "TASK against r²SCAN": {"on_each_member's_sign": {"agree": 2, "disagree": 0, "too_close_to_tell": 1}, "on_each_pair's_order": {"agree": 3, "disagree": 0}, "mean_difference": -0.0243, "mean_absolute_difference_as_percent_of_the_mean_size": 83.0, "mean_absolute_difference_in_changes_between_members_as_percent_of_their_mean_size": 53.4}, "LAK against r²SCAN": {"on_each_member's_sign": {"agree": 2, "disagree": 0, "too_close_to_tell": 1}, "on_each_pair's_order": {"agree": 3, "disagree": 0}, "mean_difference": -0.000667, "mean_absolute_difference_as_percent_of_the_mean_size": 2.3, "mean_absolute_difference_in_changes_between_members_as_percent_of_their_mean_size": 1.7}, "HSE06 against r²SCAN": {"on_each_member's_sign": {"agree": 2, "disagree": 0}, "on_each_pair's_order": {"agree": 1, "disagree": 0}, "mean_difference": -0.055, "mean_absolute_difference_as_percent_of_the_mean_size": 134.1, "mean_absolute_difference_in_changes_between_members_as_percent_of_their_mean_size": 73.9}}}, {"quantity": "the change in the gap once the lattice is free, in eV", "methods_and_checks": ["Plane-wave PAW calculations in VASP 6.6.1 (our patched build) of ordered supercells with the undoped lattice, on r²SCAN's structures (with rVV10 in a layered host), with no spin–orbit coupling. Our own script unfolds their bands onto the host's. None of these functionals has the carriers' dynamical screening, which narrows a real doped crystal's gap, and only the hybrid has part of their exchange. The gap's narrowing by carriers missed our check: for Si in β-Ga₂O₃ and Zn in GaAs, HSE06 gave only about 12% of that inferred from measurements, and the meta-GGAs about 5%. For 11 isovalent dopants in tetrahedral hosts and In₂O₃, HSE06's change of gap, with the lattice free, always had the measured sign, and a median error of 0.02 eV, or 18% (15 to 34% in the meta-GGAs). It missed our check on the differences between one host's dopants. The array's shape matters. For 147 dopants in two shapes of cell, scaled to one concentration, r²SCAN's change of gap differed by a median of 0.012 eV (28% of it), and for one in ten by over 0.04 eV, or more than its own size. The edges are the host's own, at Γ and at Γ, and each is the mean of any states that the dopant splits, at one k-point of the cell. Its own states, a split-off one or another valley may lie further into the gap. To that is added the undoped host's change of gap, in r²SCAN, under the strain that would free the doped cell."], "members": [{"member": "1.39% of the Se sites (2.4×10²⁰ cm⁻³)", "r²SCAN": -0.017, "TASK": -0.028, "LAK": -0.018}, {"member": "2.78% of the Se sites (4.9×10²⁰ cm⁻³)", "HSE06": -0.078, "r²SCAN": -0.04, "TASK": -0.06, "LAK": -0.041}, {"member": "6.25% of the Se sites (1.1×10²¹ cm⁻³)", "HSE06": -0.184, "r²SCAN": -0.111, "TASK": -0.154, "LAK": -0.112}], "agreement": {"margin": 0.01, "all methods": {"on_each_member's_sign": {"agree": 3, "disagree": 0}, "on_each_pair's_order": {"agree": 3, "disagree": 0}}, "TASK against r²SCAN": {"on_each_member's_sign": {"agree": 3, "disagree": 0}, "on_each_pair's_order": {"agree": 3, "disagree": 0}, "mean_difference": -0.0247, "mean_absolute_difference_as_percent_of_the_mean_size": 44.0, "mean_absolute_difference_in_changes_between_members_as_percent_of_their_mean_size": 34.0}, "LAK against r²SCAN": {"on_each_member's_sign": {"agree": 3, "disagree": 0}, "on_each_pair's_order": {"agree": 3, "disagree": 0}, "mean_difference": -0.001, "mean_absolute_difference_as_percent_of_the_mean_size": 1.8, "mean_absolute_difference_in_changes_between_members_as_percent_of_their_mean_size": 0.0}, "HSE06 against r²SCAN": {"on_each_member's_sign": {"agree": 2, "disagree": 0}, "on_each_pair's_order": {"agree": 1, "disagree": 0}, "mean_difference": -0.0555, "mean_absolute_difference_as_percent_of_the_mean_size": 73.5, "mean_absolute_difference_in_changes_between_members_as_percent_of_their_mean_size": 49.3}}}, {"quantity": "the Fermi level's depth into the conduction band, in eV", "methods_and_checks": ["Plane-wave PAW calculations in VASP 6.6.1 (our patched build) of ordered supercells with the undoped lattice, on r²SCAN's structures (with rVV10 in a layered host), with no spin–orbit coupling. Our own script unfolds their bands onto the host's. The rise of the absorption edge, or of the Fermi level over the valence edge, missed our check: for 10 donors in oxides and GaN, HSE06's was always above the measured one, by a median of 0.24 eV, or 82%, and the meta-GGAs' by 0.23 to 0.29 eV. It had the right order in 39 of the 41 pairs of one lab's samples that differ by over 0.05 eV. Between two shapes of cell, for 120 donors and acceptors in r²SCAN, the dopant's effect on the Fermi level differed by a median of 0.006 eV (2% of its depth), and for one in ten by over 0.04 eV (9%). Its effect on the mass differed by under 4% of the mass for nine in ten."], "members": [{"member": "1.39% of the Se sites (2.4×10²⁰ cm⁻³)", "r²SCAN": 0.806, "TASK": 0.678, "LAK": 0.732}, {"member": "2.78% of the Se sites (4.9×10²⁰ cm⁻³)", "HSE06": 1.106, "r²SCAN": 1.082, "TASK": 0.945, "LAK": 1.001}, {"member": "6.25% of the Se sites (1.1×10²¹ cm⁻³)", "HSE06": 1.537, "r²SCAN": 1.456, "TASK": 1.317, "LAK": 1.374}], "agreement": {"margin": 0.03, "all methods": {"on_each_member's_sign": {"agree": 3, "disagree": 0}, "on_each_pair's_order": {"agree": 3, "disagree": 0}}, "TASK against r²SCAN": {"on_each_member's_sign": {"agree": 3, "disagree": 0}, "on_each_pair's_order": {"agree": 3, "disagree": 0}, "mean_difference": -0.135, "mean_absolute_difference_as_percent_of_the_mean_size": 12.1, "mean_absolute_difference_in_changes_between_members_as_percent_of_their_mean_size": 1.7}, "LAK against r²SCAN": {"on_each_member's_sign": {"agree": 3, "disagree": 0}, "on_each_pair's_order": {"agree": 3, "disagree": 0}, "mean_difference": -0.079, "mean_absolute_difference_as_percent_of_the_mean_size": 7.1, "mean_absolute_difference_in_changes_between_members_as_percent_of_their_mean_size": 1.2}, "HSE06 against r²SCAN": {"on_each_member's_sign": {"agree": 2, "disagree": 0}, "on_each_pair's_order": {"agree": 1, "disagree": 0}, "mean_difference": 0.0525, "mean_absolute_difference_as_percent_of_the_mean_size": 4.1, "mean_absolute_difference_in_changes_between_members_as_percent_of_their_mean_size": 15.2}}}, {"quantity": "the electrons' optical mass, in free electron masses", "methods_and_checks": ["Plane-wave PAW calculations in VASP 6.6.1 (our patched build) of ordered supercells with the undoped lattice, on r²SCAN's structures (with rVV10 in a layered host), with no spin–orbit coupling. Our own script unfolds their bands onto the host's. The masses missed our check against measured plasma energies: for 10 pairs of host and dopant, HSE06's median error was 32%, and the meta-GGAs' 19 to 34%. In HSE06, Mo in In₂O₃ got no mass, and counts as a miss. P in Ge was within 1%, Sn in In₂O₃ about 10% too light, C in GaAs 45% too heavy, and Nb in SrTiO₃ 65% too light. Two labs' masses for Al in ZnO themselves differ by a factor of 1.8. Between two shapes of cell, for 120 donors and acceptors in r²SCAN, the dopant's effect on the Fermi level differed by a median of 0.006 eV (2% of its depth), and for one in ten by over 0.04 eV (9%). Its effect on the mass differed by under 4% of the mass for nine in ten."], "members": [{"member": "1.39% of the Se sites (2.4×10²⁰ cm⁻³)", "r²SCAN": 0.262, "TASK": 0.276, "LAK": 0.27}, {"member": "2.78% of the Se sites (4.9×10²⁰ cm⁻³)", "HSE06": 0.314, "r²SCAN": 0.335, "TASK": 0.343, "LAK": 0.34}, {"member": "6.25% of the Se sites (1.1×10²¹ cm⁻³)", "HSE06": 0.438, "r²SCAN": 0.476, "TASK": 0.48, "LAK": 0.478}], "agreement": {"margin": 0.04, "all methods": {"on_each_member's_sign": {"agree": 3, "disagree": 0}, "on_each_pair's_order": {"agree": 3, "disagree": 0}}, "TASK against r²SCAN": {"on_each_member's_sign": {"agree": 3, "disagree": 0}, "on_each_pair's_order": {"agree": 3, "disagree": 0}, "mean_difference": 0.00867, "mean_absolute_difference_as_percent_of_the_mean_size": 2.4, "mean_absolute_difference_in_changes_between_members_as_percent_of_their_mean_size": 4.7}, "LAK against r²SCAN": {"on_each_member's_sign": {"agree": 3, "disagree": 0}, "on_each_pair's_order": {"agree": 3, "disagree": 0}, "mean_difference": 0.005, "mean_absolute_difference_as_percent_of_the_mean_size": 1.4, "mean_absolute_difference_in_changes_between_members_as_percent_of_their_mean_size": 2.8}, "HSE06 against r²SCAN": {"on_each_member's_sign": {"agree": 2, "disagree": 0}, "on_each_pair's_order": {"agree": 1, "disagree": 0}, "mean_difference": -0.0295, "mean_absolute_difference_as_percent_of_the_mean_size": 7.3, "mean_absolute_difference_in_changes_between_members_as_percent_of_their_mean_size": 12.1}}}, {"quantity": "the electrons' optical mass over that of the undoped host's rigid bands with as many, less one, in %", "methods_and_checks": ["Plane-wave PAW calculations in VASP 6.6.1 (our patched build) of ordered supercells with the undoped lattice, on r²SCAN's structures (with rVV10 in a layered host), with no spin–orbit coupling. Our own script unfolds their bands onto the host's. Between two shapes of cell, for 120 donors and acceptors in r²SCAN, the dopant's effect on the Fermi level differed by a median of 0.006 eV (2% of its depth), and for one in ten by over 0.04 eV (9%). Its effect on the mass differed by under 4% of the mass for nine in ten."], "members": [{"member": "1.39% of the Se sites (2.4×10²⁰ cm⁻³)", "r²SCAN": 1.0, "TASK": 1.0, "LAK": 1.0}, {"member": "2.78% of the Se sites (4.9×10²⁰ cm⁻³)", "HSE06": 0.0, "r²SCAN": 1.0, "TASK": 1.0, "LAK": 1.0}, {"member": "6.25% of the Se sites (1.1×10²¹ cm⁻³)", "HSE06": -1.0, "r²SCAN": 1.0, "TASK": 2.0, "LAK": 2.0}], "agreement": {"margin": 8.0, "all methods": {"on_each_member's_sign": {"agree": 0, "disagree": 0, "too_close_to_tell": 3}, "on_each_pair's_order": {"agree": 0, "disagree": 0, "too_close_to_tell": 3}}, "TASK against r²SCAN": {"on_each_member's_sign": {"agree": 0, "disagree": 0, "too_close_to_tell": 3}, "on_each_pair's_order": {"agree": 0, "disagree": 0, "too_close_to_tell": 3}, "mean_difference": 0.333, "mean_absolute_difference_as_percent_of_the_mean_size": null, "mean_absolute_difference_in_changes_between_members_as_percent_of_their_mean_size": null}, "LAK against r²SCAN": {"on_each_member's_sign": {"agree": 0, "disagree": 0, "too_close_to_tell": 3}, "on_each_pair's_order": {"agree": 0, "disagree": 0, "too_close_to_tell": 3}, "mean_difference": 0.333, "mean_absolute_difference_as_percent_of_the_mean_size": null, "mean_absolute_difference_in_changes_between_members_as_percent_of_their_mean_size": null}, "HSE06 against r²SCAN": {"on_each_member's_sign": {"agree": 0, "disagree": 0, "too_close_to_tell": 2}, "on_each_pair's_order": {"agree": 0, "disagree": 0, "too_close_to_tell": 1}, "mean_difference": -1.5, "mean_absolute_difference_as_percent_of_the_mean_size": null, "mean_absolute_difference_in_changes_between_members_as_percent_of_their_mean_size": null}}}, {"quantity": "the rise of the vertical absorption edge with electrons, at the undoped lattice, in eV", "methods_and_checks": ["Plane-wave PAW calculations in VASP 6.6.1 (our patched build) of ordered supercells with the undoped lattice, on r²SCAN's structures (with rVV10 in a layered host), with no spin–orbit coupling. Our own script unfolds their bands onto the host's. None of these functionals has the carriers' dynamical screening, which narrows a real doped crystal's gap, and only the hybrid has part of their exchange. The rise of the absorption edge, or of the Fermi level over the valence edge, missed our check: for 10 donors in oxides and GaN, HSE06's was always above the measured one, by a median of 0.24 eV, or 82%, and the meta-GGAs' by 0.23 to 0.29 eV. It had the right order in 39 of the 41 pairs of one lab's samples that differ by over 0.05 eV."], "members": [{"member": "1.39% of the Se sites (2.4×10²⁰ cm⁻³)", "r²SCAN": 0.89, "TASK": 0.75, "LAK": 0.814}, {"member": "2.78% of the Se sites (4.9×10²⁰ cm⁻³)", "HSE06": 1.202, "r²SCAN": 1.207, "TASK": 1.05, "LAK": 1.123}, {"member": "6.25% of the Se sites (1.1×10²¹ cm⁻³)", "HSE06": 1.472, "r²SCAN": 1.448, "TASK": 1.263, "LAK": 1.39}], "agreement": {"margin": 0.03, "all methods": {"on_each_member's_sign": {"agree": 3, "disagree": 0}, "on_each_pair's_order": {"agree": 3, "disagree": 0}}, "TASK against r²SCAN": {"on_each_member's_sign": {"agree": 3, "disagree": 0}, "on_each_pair's_order": {"agree": 3, "disagree": 0}, "mean_difference": -0.161, "mean_absolute_difference_as_percent_of_the_mean_size": 13.6, "mean_absolute_difference_in_changes_between_members_as_percent_of_their_mean_size": 8.1}, "LAK against r²SCAN": {"on_each_member's_sign": {"agree": 3, "disagree": 0}, "on_each_pair's_order": {"agree": 3, "disagree": 0}, "mean_difference": -0.0727, "mean_absolute_difference_as_percent_of_the_mean_size": 6.1, "mean_absolute_difference_in_changes_between_members_as_percent_of_their_mean_size": 4.7}, "HSE06 against r²SCAN": {"on_each_member's_sign": {"agree": 2, "disagree": 0}, "on_each_pair's_order": {"agree": 1, "disagree": 0}, "mean_difference": 0.0095, "mean_absolute_difference_as_percent_of_the_mean_size": 1.1, "mean_absolute_difference_in_changes_between_members_as_percent_of_their_mean_size": 12.0}}}, {"quantity": "the lattice's mean linear strain over the dopants' density, in Å³", "methods_and_checks": ["r²SCAN in VASP 6.6.1 (our patched build): the stress of an ordered supercell, relaxed at the undoped lattice, over the host's stiffness. Against measured lattices, for 17 dopants in Si, Ge, diamond, GaAs, GaSb and two oxides, the median error in the strain over the dopants' density was 0.25 Å³, or 9%, with every sign right, which passed our check. In those oxides, Nb's in SrTiO₃ was 1% too large, and Sn's in In₂O₃ 37% too small. It has no layered host."], "members": [{"member": "1.39% of the Se sites (2.4×10²⁰ cm⁻³)", "r²SCAN": 5.78}, {"member": "2.78% of the Se sites (4.9×10²⁰ cm⁻³)", "r²SCAN": 5.74}, {"member": "6.25% of the Se sites (1.1×10²¹ cm⁻³)", "r²SCAN": 5.52}]}]}